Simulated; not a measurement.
{"formula": "Ba2Bi2O2S3", "space_group": "C2/m", "property": "refractive index and optical absorption", "method": {"name": "r²SCAN with spin–orbit coupling, by independent particles, with the shift that would give HSE06's gap without the coupling, and without excitons, local fields or phonons", "program": "dft", "known_error": "In our tests it missed 15 measured gaps of compounds of Tl, Pb or Bi by 0.4 eV on average, mostly too low, and eight refractive indices were 4% too high."}, "notes": ["Each transition is smeared by 0.1 eV, which limits how well an onset is placed.", "The remaining notes are on the crystal's structure and ground state.", "Without spin–orbit coupling, the gap in r²SCAN+rVV10 of a compound of Pb, Bi or Po can be far wider than the real one, as it is in PbTe and Bi₂Te₃.", "With spin–orbit coupling a gap in r²SCAN+rVV10 is usually too narrow, so it needn't be nearer the real one than the gap without."], "caution": "Some of these results are doubtful; see the notes after them.", "values": {"refractive_index_at_long_wavelengths": 2.77, "electronic_permittivity": 7.67, "refractive_index_at_589_nm": 3.34, "refractive_index_at_589_nm_by_polarisation": {"along c": 2.39, "perpendicular to the bc plane": 3.58, "along b": 3.87}, "birefringence_at_long_wavelengths": 0.786, "birefringence_at_589_nm": 1.477, "abbe_number": null, "onset_of_direct_absorption_at_1_per_μm_eV": 1.88, "onset_above_band_gap_eV": 0.06, "onset_of_direct_absorption_at_10_per_μm_eV": 2.4, "direct_absorption_at_589_nm_per_μm": 4.7, "efficiency_of_an_ideal_solar_cell_0.5_μm_thick_by_direct_absorption_percent": 23.9}, "structure": {"cell": {"a": 13.59, "b": 4.06, "c": 9.697, "beta": 124.8}, "sites": [["Ba", "4i", 0.0911, 0, 0.3905], ["Bi", "4i", 0.3139, 0, 0.8697], ["O", "4i", 0.3147, 0, 0.6573], ["S", "2a", 0, 0, 0], ["S", "4i", 0.3581, 0, 0.2723]], "relaxed_in": "r²SCAN+rVV10", "starting_structure": "a calculated one, made by putting other elements into a structure from the Materials Project or the Crystallography Open Database and relaxing it with the learned potential PET-OMat"}, "ground_state": {"method": "r²SCAN+rVV10", "program": "dft", "energy_above_hull_meV_per_atom": 0, "magnetic_order": "none"}, "notes_on_the_results": {"notes": ["Every transition is moved up by 0.32 eV, which without the coupling would make the least direct gap 2.33 eV, as in HSE06. The coupling narrows r²SCAN's least direct gap by 0.45 eV, to 1.55 eV, which the shift makes 1.87 eV. It narrows r²SCAN's band gap by 0.40 eV, and the same change turns the 2.22 eV in HSE06 into 1.82 eV.", "Some polarisation reaches 1 per μm at 1.87 eV, and at 2.79 eV all of them do, a spread of 0.92 eV. The first polarisation lies perpendicular to the bc plane and the last along c, 88° apart.", "Up to 9 eV, the mean ε₂, smoothed, has a peak of 14 at 3.2 eV.", "Light of 589 nm lies above the direct gap, so the index there is the real part of a complex one, which we haven't tested and which can change fast with the wavelength. The mean index rises by 0.0681 from 656 to 486 nm, for an Abbe number of 34.4, which doesn't count, since the crystal absorbs at or near those wavelengths.", "Sunlight (AM1.5G) offers 19.1 mA/cm² above the band gap of 1.82 eV, of which a film 500 nm thick on a mirror, with no reflection at its front, absorbs 17.1 by direct transitions. With only the radiative loss of a perfect absorber with that gap, a film's efficiency would be 23.9%.", "Without the coupling, by the same functional and shift, absorption would reach 1 per μm at 2.38 eV, which is 0.16 eV above its band gap of 2.22 eV; the spread between polarisations would be 0.94 eV; the index at 589 nm would be 2.99; a film's efficiency would be 13.5%."]}, "run_times": {"this_property": ["r²SCAN single point, 2 runs (9 atoms): 8 s (48 k-points) and 17 s (200 k-points) on 4 vCPUs (AMD EPYC).", "r²SCAN single point with band energies, 2 runs (9 atoms, 48 k-points): 9 s (bands at 20 k-points) and 18 s (bands at 89 k-points) on 4 vCPUs (AMD EPYC).", "HSE06 single point with band energies (9 atoms, 54 k-points, bands at 5 k-points): 21 s on 16 vCPUs (AMD EPYC).", "r²SCAN+SOC single point with band energies (9 atoms, 48 k-points, with a search for the band edges over many further k-points): 10 s on 16 vCPUs (AMD EPYC).", "r²SCAN+SOC single point with independent-particle optics (9 atoms, 81 k-points, 2,187-point k-mesh for the optics, 102 empty bands): 42 min on 16 vCPUs (AMD EPYC).", "r²SCAN single point with independent-particle optics (9 atoms, 81 k-points, 2,187-point k-mesh for the optics, 51 empty bands): 2.1 min on 16 vCPUs (AMD EPYC).", "r²SCAN single point with independent-particle optics (9 atoms, 81 k-points, 51 empty bands): 7.6 min on 4 vCPUs (AMD EPYC).", "Together these used 12 vCPU-hours."]}}